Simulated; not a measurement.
{"formula": "Li2Ti6O13", "space_group": "C2/m", "property": "orbital make-up of the electronic states", "method": {"name": "r²SCAN, with Löwdin's projections of the states", "program": "our DFT code", "known_error": "In our tests on 61 crystals, our DFT code and VASP agreed within 0.05 eV on a centre and 1 point on a share nine times in ten, but another choice of orbitals often changes a share by 10 to 60% of itself, and typically moves a centre by 0.1 eV, or by 0.3 for an early metal's d and 0.7 for a metal's p."}, "notes": ["Our DFT code projects the states on free atoms' orbitals, made orthogonal by Löwdin's method, and our own script averages over energy, so counts and shares are approximate.", "A shell's centre is the mean energy of the middle 80% of its filled states, over all its element's atoms, and its marks are the means around their 10% and 90% points. Its count includes its share of the bonds, so a formally empty shell has one too.", "What a shell has below the lowest energy that is counted, as in the 2s bands of N, O and F, is left out, so its count can be short.", "Energies are from the valence-band top, and states are counted down to −12 eV. A shell may have gaps between its marks, so its centre is a mean and needn't be a level. Weight in a distant band can pull a mark far out, and the centre too.", "The shares of the highest filled and the lowest empty state are means over any states that are degenerate with them. Those within 0.3 eV can differ, since a flatter band nearby can outweigh that state.", "The rest of the states lies in shells that aren't named, such as most elements' outer s, or in no orbital, as between the atoms. Most metals' empty p shells aren't projected on, so their neighbours' counts and shares take in part of that weight.", "The remaining notes are on the crystal's structure and ground state.", "In a wide-gap oxide of Ti, V, Nb, Ta, Mo or W, the gap in r²SCAN is typically 0 to 15% below the measured edge of absorption, by our tests."], "values": {"filled_shells": {"Ti 3d": {"electrons_per_atom": 1.9, "centre_eV": -2.88, "lower_mark_eV": -4.2, "upper_mark_eV": -1.1}, "O 2p": {"electrons_per_atom": 4.9, "centre_eV": -2.06, "lower_mark_eV": -3.9, "upper_mark_eV": -0.4}}, "shares_within_0.3_eV_of_the_valence_band_top_percent": {"O 2p": 94, "Ti 3d": 5, "the rest": 1}, "shares_within_0.3_eV_of_the_conduction_band_bottom_percent": {"Ti 3d": 92, "O 2p": 6, "the rest": 2}, "shares_of_the_highest_filled_state_percent": {"O 2p": 93, "Ti 3d": 6, "the rest": 1}, "shares_of_the_lowest_empty_state_percent": {"Ti 3d": 94, "O 2p": 5, "the rest": 1}}, "structure": {"cell": {"a": 15.377, "b": 3.743, "c": 9.163, "beta": 99.5}, "sites": [["Li", "4i", 0.049, 0, 0.7527], ["Ti", "4i", 0.115, 0, 0.0939], ["Ti", "4i", 0.167, 0, 0.4354], ["Ti", "4i", 0.2295, 0, 0.7711], ["O", "2a", 0, 0, 0], ["O", "4i", 0.0736, 0, 0.2879], ["O", "4i", 0.1292, 0, 0.6129], ["O", "4i", 0.1584, 0, 0.9049], ["O", "4i", 0.2389, 0, 0.2432], ["O", "4i", 0.2958, 0, 0.5725], ["O", "4i", 0.3531, 0, 0.8878]], "relaxed_in": "r²SCAN", "starting_structure": "a measured one from the Crystallography Open Database"}, "ground_state": {"method": "r²SCAN", "program": "our DFT code", "energy_above_hull_meV_per_atom": 27, "magnetic_order": "none"}, "run_times": {"this_property": ["Our DFT code, r²SCAN single point with density of states (21 atoms, 147 k-points, 1,350-point k-mesh for the density of states): 55 s on 16 vCPUs (AMD EPYC)."]}}